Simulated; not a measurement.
{"formula": "C10H14ClMnN5O5", "space_group": "P-1", "property": "magnetic ordering temperature, exchange couplings and magnons", "method": {"name": "r²SCAN+rVV10 fit to collinear orders' energies, with a classical Monte Carlo", "program": "The DFT code and UppASD 6.0.2", "known_error": "On insulators in our tests, it came within a quarter of the measured ordering temperature for 8 of 17, and was mostly too high."}, "notes": ["The couplings are from the energies of collinear orders, with the relaxed crystal held. 18 runs were made, in cells of up to 144 atoms. The k-meshes have 8 to 18 points.", "The magnons are from linear spin-wave theory without anisotropy.", "The Curie–Weiss temperature is much rougher than an ordering temperature, and can have the wrong sign where couplings compete.", "A coupling's neighbours are the number of such pairs that an atom of its first site has, on average.", "With the same couplings, quantum spins S would have mean-field and Curie–Weiss temperatures (S + 1)/S times as large as these classical ones.", "For Cr, Mn, Fe and Ni, r²SCAN's couplings are about 1.2 to 2.2 times too strong (judging by Alaei et al., arXiv:2504.15764). Classical spins order too low, which partly hides that in the temperature.", "The remaining notes are on the crystal's structure and ground state.", "r²SCAN makes azides too stable beside N₂. So an azide can seem stable though the real one would release energy by giving off N₂.", "Without a U, the gap in r²SCAN+rVV10 of a compound with moments on an open d shell can be several times too narrow.", "r²SCAN+rVV10 can choose the wrong magnetic order, or give one to a crystal that really has none."], "structure": {"cell": {"a": 6.757, "b": 10.376, "c": 10.858, "alpha": 67.37, "beta": 76.31, "gamma": 83.92}, "sites": [["Mn", "2i", 0.1996, 0.2726, 0.9079], ["C", "2i", 0.2301, 0.7974, 0.3093], ["C", "2i", 0.2348, 0.9027, 0.356], ["C", "2i", 0.2413, 0.1237, 0.4656], ["C", "2i", 0.2461, 0.8718, 0.4918], ["C", "2i", 0.2499, 0.2239, 0.5181], ["C", "2i", 0.2477, 0.6272, 0.5252], ["C", "2i", 0.2522, 0.981, 0.5453], ["C", "2i", 0.2527, 0.7299, 0.5751], ["C", "2i", 0.2744, 0.9471, 0.6792], ["C", "2i", 0.2866, 0.0498, 0.7273], ["O", "2i", 0.0635, 0.587, 0.1411], ["O", "2i", 0.2351, 0.5619, 0.3473], ["O", "2i", 0.2854, 0.284, 0.6949], ["O", "2i", 0.3887, 0.6557, 0.9041], ["O", "2i", 0.3996, 0.4452, 0.8207], ["N", "1a", 0, 0, 0], ["N", "1d", 0.5, 0, 0], ["N", "2i", 0.0286, 0.8789, 0.0456], ["N", "2i", 0.2359, 0.6618, 0.3936], ["N", "2i", 0.2724, 0.1867, 0.6484], ["N", "2i", 0.4255, 0.1115, 0.9805], ["H", "2i", 0.0663, 0.4905, 0.1451], ["H", "2i", 0.1153, 0.5832, 0.2204], ["H", "2i", 0.2194, 0.8147, 0.2063], ["H", "2i", 0.2281, 1.0091, 0.2837], ["H", "2i", 0.2237, 0.161, 0.3608], ["H", "2i", 0.241, 0.3355, 0.4621], ["H", "2i", 0.2537, 0.5163, 0.5845], ["H", "2i", 0.2608, 0.6959, 0.6812], ["H", "2i", 0.2876, 0.8407, 0.7495], ["H", "2i", 0.2853, 0.6467, 0.9867], ["H", "2i", 0.3114, 0.0286, 0.8276], ["H", "2i", 0.401, 0.5185, 0.8581], ["H", "2i", 0.4681, 0.5555, 0.241], ["H", "2i", 0.5174, 0.6741, 0.9191], ["Cl", "2i", 0.1281, 0.2937, 0.1357]], "relaxed_in": "r²SCAN+rVV10", "starting_structure": "a measured one from the Crystallography Open Database"}, "values": {"neel_temperature_K": 15, "mean_field_temperature_K": 79, "curie_weiss_temperature_K": -79, "model_keeps_the_order": true, "magnon_bandwidth_meV": 7.8, "fastest_magnon_speed_km_per_s": 3.9, "slowest_magnon_speed_km_per_s": 0.82, "mean_spins_with_what_they_induce_μB": {"Mn": 5.0}, "chief_couplings": [{"pair": "Mn–Mn", "distance_Å": 5.94, "neighbours": 1, "spins": "opposed", "J_meV": -13.2}, {"pair": "Mn–Mn", "distance_Å": 5.96, "neighbours": 1, "spins": "opposed", "J_meV": -0.35}, {"pair": "Mn–Mn", "distance_Å": 6.54, "neighbours": 1, "spins": "opposed", "J_meV": -6.8}, {"pair": "Mn–Mn", "distance_Å": 8.49, "neighbours": 1, "spins": "opposed", "J_meV": -0.11}]}, "ground_state": {"method": "r²SCAN+rVV10", "program": "dft", "energy_above_hull_meV_per_atom": 310, "magnetic_order": "antiferromagnetic"}, "notes_on_the_results": {"notes": ["They are fitted to E = −Σ J e·e over pairs of unit vectors, so a positive J favours parallel spins. There are 7 couplings, out to 9.2 Å, which take in those of longer bonds. Of the couplings, 3 are too small to tell from none, and taken as none. The fit misses the energies by 0.05 meV per spin, where those energies span 21 meV per spin.", "All of one atom's couplings add up to: Mn +20.5 meV. In such a sum each counts as positive where it favours this order. In the model, parallel spins lie 20 meV per spin above this order, with the structure held.", "In the model this order is stable against every small turn, so no spiral, canting or other order lies lower.", "The remaining notes are on the crystal's structure and ground state.", "Its volume ends 6% smaller than in the measured structure from which it began. The calculation leaves out thermal and zero-point expansion."]}, "run_times": {"this_property": ["r²SCAN+rVV10 single point, 18 runs (spin-polarised): from 18 s (72 atoms, 18 k-points) to 40 s (144 atoms, 8 k-points) on 16 vCPUs (AMD EPYC), summing to 8.3 min.", "UppASD, classical Heisenberg Monte Carlo temperature scan with the model's ground state and spin waves (2 spins and 4 couplings per cell, supercells of some thousands of spins): 16 s on 16 vCPUs (Intel Xeon).", "Together these used 2.3 vCPU-hours."]}}